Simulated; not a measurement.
{"formula": "Mn3Ga", "space_group": "P6_3/mmc", "property": "dilute substitutional solute", "of": {"solute": "S"}, "method": {"name": "r²SCAN supercell, relaxed in a fixed cell and corrected for its strain", "program": "dft", "known_error": "In pure non-magnetic metals, plain r²SCAN missed 22 measured heats of solution by 0.13 eV on average and up to 0.5, 32 changes of volume by 0.6 Å³ and up to 3.8, with transition metals' the worst, and 18 bindings with a vacancy by 0.07 eV and up to 0.2, and all three heats at saturation were 0.3 to 0.7 eV too high; no compound was checked; no magnet was checked in this functional."}, "notes": ["One atom of S took the place of one of Mn or Ga in a ferrimagnetic supercell of 48 atoms that repeats every 9.3 Å, and the atoms were relaxed in the fixed cell. Each of three unlike sites was calculated.", "The remaining notes are on the crystal's structure and ground state.", "A real form can lie above another if it is made at high pressure or temperature. DFT can also misrank two forms, as r²SCAN puts rutile above anatase, and hcp Co above bcc.", "r²SCAN can give a metal moments that are too large, or that the real one lacks, and can choose the wrong order.", "r²SCAN's large moments on Mn made several metals' volumes over 5% too large in our tests."], "caution": "Some of these results are doubtful; see the notes after them.", "values": {"replaces": "Mn", "heat_of_solution_from_its_element_eV": -0.23, "chemical_potential_of_the_replaced_atom_for_that_heat_from_its_element_eV": -0.08, "heat_of_solution_at_saturation_eV": 1.95, "change_of_volume_Å3_per_solute_atom": 4.9}, "structure": {"cell": {"a": 5.526, "c": 4.393}, "sites": [["Mn", "6h", 0.8334, 0.6668, 0.25], ["Ga", "2c", "1/3", "2/3", 0.25]], "relaxed_in": "r²SCAN", "starting_structure": "a calculated one from the Materials Project"}, "ground_state": {"method": "r²SCAN", "program": "dft", "energy_above_hull_meV_per_atom": 19, "magnetic_order": "ferrimagnetic"}, "notes_on_the_results": {"notes": ["Its heat of solution on Mn is −0.23 eV, counted from orthorhombic S₈ (space group Fddd), so dissolving it gives off heat. That is for the growth of the host that favours the solute most, with a chemical potential, counted from the element at 0 K, of −0.08 eV for Mn, in equilibrium with solid Mn₂Ga (structure by analogy). The heat would be −0.02 eV on Ga and 0.18 eV on Mn, in the growth that favours each. So those differences needn't be site preferences. The S prefers the site of Mn to that of Ga by 0.46 eV where the host is grown poorest in Mn, and the site of Mn to that of Ga by 0.13 eV where it is poorest in Ga. At saturation the heat on Mn is 1.95 eV, with chemical potentials, counted from the elements at 0 K, of −2.17 eV for S and −0.07 eV for Mn, in equilibrium with solid MnGa from the Materials Project and solid MnS from the Materials Project. The higher the heat at saturation, the less dissolves.", "With the S on Mn, relaxing moves the nearest atoms: 8 Mn by between 0.11 Å inwards and 0.26 Å outwards; 4 Ga by 0.05 to 0.18 Å outwards. The S ends 0.85 Å off the site, and as nearest neighbours has 6 Mn at 2.23 to 2.57 Å. By the cell's stress and the host's bulk modulus, each atom of S would swell the crystal by 4.9 Å³, or 34% of a mean atom's volume. The S has next to no moment. It changes the crystal's net moment by −4.85 μB.", "On Ga the S would change the volume by +3.3 Å³, ends 0.53 Å off the site, and has 5 Mn at 2.36 to 2.49 Å. On Mn it would change the volume by +4.7 Å³, ends 0.75 Å off the site, and has 6 Mn at 2.29 to 2.56 Å.", "No site between the atoms was calculated. Each cell was relaxed again after the S had been pushed 0.3 Å off its place, so that no symmetry could hold it. That lowered the cell's energy by 0.06 eV for the lone S on Ga, and the results above are for that form. A lower form may still have been missed. Zero-point motion and the entropy of vibrations are left out.", "The remaining notes are on the crystal's structure and ground state.", "The crystal lies 19 meV per atom above another structure of this formula, one from the Materials Project in space group I4/mmm.", "A non-collinear magnetic order, of which none was calculated, is likely to be lower.", "In its magnetic order, a distortion strains the crystal by up to 2.4% and shifts atoms by up to 0.09 Å, which is averaged out in the structure that is given."]}, "run_times": {"this_property": ["Choice of a supercell: 2 s on 16 vCPUs (AMD EPYC).", "r²SCAN single point (8 atoms, 1,152 k-points, spin-polarised): 47 s on 4 vCPUs (AMD EPYC 9R45).", "r²SCAN single point, 6 runs (spin-polarised): from 21 s (8 atoms, 1,152 k-points) to 7.8 min (48 atoms, 192 k-points) on 16 vCPUs (AMD EPYC), summing to 26 min.", "r²SCAN relaxation in a fixed cell, 10 runs (48 atoms, 3×3×3 k-mesh, spin-polarised): from 92 s (4 steps) to 3.0 min (8 steps) on 16 vCPUs (AMD EPYC), summing to 22 min.", "Together these used 13 vCPU-hours.", "Its runs, timed or not, include those on the perfect crystal, but not any shared ones behind its elements' energies and its competing phases."]}}